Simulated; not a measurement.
{"formula": "Rb2Al2Sb2O7", "space_group": "P-3m1", "property": "relaxed structure and formation energy", "method": {"name": "r²SCAN", "program": "dft", "known_error": "On oxides and halides in our tests, it missed measured formation enthalpies by 0.07 eV per atom and volumes by 1% on average. Its competing phases and elements may have used any of our builds. Put on one zero, their energies agreed within 0.13 meV per atom in nine of ten, but about one magnetic run in fifty ended in another state."}, "notes": ["A learned potential took the relaxation's first steps, and DFT finished it. No distortion of lower symmetry was looked for, except any that an order of spins or orbitals brings, so the crystal may be unstable against one.", "The values with spin–orbit coupling rest on a further run, with no atom moved. All the others leave it out.", "The hull is built from a list of measured and predicted phases of these elements, in the same method. Most of those were relaxed by a learned potential and then loosely by DFT, which in a few left the potential's cell as it was.", "A label such as O1 counts that element's sites, in the structure's order.", "The formation energy is relative to bcc Rb, fcc Al, rhombohedral Sb and O₂ molecules.", "Our list of phases has no other structure of this formula, so none was compared.", "The gap in r²SCAN is typically 20 to 30% too narrow, by our tests."], "structure": {"cell": {"a": 5.686, "c": 8.399}, "sites": [["Rb", "2d", "1/3", "2/3", 0.4071], ["Al", "2c", 0, 0, 0.2037], ["Sb", "2d", "1/3", "2/3", 0.848], ["O", "1a", 0, 0, 0], ["O", "6i", 0.1679, 0.8321, 0.7202]], "relaxed_in": "r²SCAN", "before_relaxation": {"source": "a calculated one from the Materials Project", "space_group": "P-3m1", "cell": {"a": 5.748, "c": 8.585}, "sites": [["Rb", "2d", "1/3", "2/3", 0.4074], ["Al", "2c", 0, 0, 0.2015], ["Sb", "2d", "1/3", "2/3", 0.8474], ["O", "1a", 0, 0, 0], ["O", "6i", 0.1672, 0.8328, 0.7213]]}}, "values": {"formation_energy_eV_per_atom": -2.333, "energy_above_hull_meV_per_atom": 0, "cohesive_energy_eV_per_atom": 4.92, "band_gap_eV": 3.96, "gap_is_direct": false, "least_direct_gap_eV": 4.09, "density_g_per_cm3": 4.1, "volume_Å3_per_atom": 18.09, "magnetic_order": "none", "formation_energy_with_spin_orbit_eV_per_atom": -2.329, "band_gap_with_spin_orbit_eV": 3.96, "least_direct_gap_with_spin_orbit_eV": 4.08, "dimensions_of_bonding": 3, "is_polar": false, "nearest_neighbours_Å": {"Al–O": 1.71, "Sb–O": 1.95, "Rb–O": 3.04}, "neighbours": {"Rb": "9 O (6 at 3.04 and 3 at 3.09 Å)", "Al": "4 O (1 at 1.71 and 3 at 1.77 Å) [AlO₄ tetrahedron]", "Sb": "3 O at 1.95 Å [SbO₃ trigonal pyramid]", "O1": "2 Al at 1.71 Å (180° apart)", "O2": "1 Al at 1.77 Å, 1 Sb at 1.95 Å (Al–O–Sb 125°) and 3 Rb (2 at 3.04 and 1 at 3.09 Å)"}, "shortest_distances_of_other_pairs_Å": {"Al–Sb": 3.31, "Al–Al": 3.42, "Rb–Rb": 3.63, "Rb–Al": 3.7, "Rb–Sb": 3.7}, "lowest_mixture_of_other_formulas": [{"formula": "RbSbO2", "space_group": "C2/c", "share_of_atoms": 0.531, "formation_energy_eV_per_atom": -1.634, "structure_is_from": "the Materials Project"}, {"formula": "RbAl11O17", "space_group": "P6_3/mmc", "share_of_atoms": 0.406, "formation_energy_eV_per_atom": -3.249, "structure_is_from": "the Materials Project"}, {"formula": "RbSb3O5", "space_group": "P2_1/c", "share_of_atoms": 0.063, "formation_energy_eV_per_atom": -1.532, "structure_is_by_analogy": true}], "energy_above_that_mixture_meV_per_atom": -51}, "notes_on_the_results": {"notes": ["Through its 4 O, Al shares corners with 1 Al (Al–O–Al 180°) and 3 Sb. Through its 3 O, Sb shares corners with 3 Al. That count leaves out Rb.", "The relaxed crystal is itself among the listed phases, one from the Materials Project, and the Materials Project or the COD lists a sample in its space group.", "No moments survive from a start with parallel spins.", "The band gap is indirect, from a point near k = (0.19, 0.03, 0) to K. The least direct gap lies at K. Here k is in the reciprocal axes of the conventional cell."]}, "run_times": {"relaxation_and_ground_state": ["r²SCAN single point, 3 runs (13 atoms): from 6 s (36 k-points) to 11 s (240 k-points) on 4 vCPUs (AMD EPYC), summing to 26 s.", "r²SCAN relaxation (13 atoms, 48 k-points, 5 steps): 10 s on 4 vCPUs (AMD EPYC).", "r²SCAN single point with band energies, 2 runs (13 atoms, 48 k-points): 9 s (bands at 21 k-points) and 11 s (bands at 39 k-points) on 4 vCPUs (AMD EPYC).", "r²SCAN+SOC single point with band energies (13 atoms, 36 k-points, bands at 11 k-points): 6 s on 16 vCPUs (AMD EPYC).", "Together these used 5.3 vCPU-minutes."]}}